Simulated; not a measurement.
{"formula": "SrMg5Al2", "space_group": "Immm", "property": "plasma frequency and Fermi velocity", "method": {"name": "r²SCAN", "program": "The DFT code and BoltzTraP2 26.3.1", "known_error": "In our tests on 28 metals, its plasma frequencies missed the measured ones by 13% in the median and were mostly too high, most of all in the magnets Fe and FeSn, at 1.7 and 2.6 times the measured."}, "notes": ["BoltzTraP2 interpolated the bands from 537 irreducible k-points. The sums over the Fermi surface are at 300 K, without spin–orbit coupling. The plasma frequency is Drude's, unscreened. All electrons are taken to have one mean free path λ, which isn't calculated. Correlations that make electrons heavier are left out."], "structure": {"cell": {"a": 4.486, "b": 8.355, "c": 10.748}, "sites": [["Sr", "2a", 0, 0, 0], ["Mg", "2d", 0.5, 0, 0.5], ["Mg", "8l", 0, 0.1812, 0.3447], ["Al", "4j", 0.5, 0, 0.2408]], "relaxed_in": "r²SCAN", "starting_structure": "a calculated one from the Alexandria database"}, "values": {"plasma_frequency_eV": 4.52, "rms_fermi_velocity_1e5_m_per_s": 7.24, "resistivity_times_mean_free_path_1e-16_ohm_m2": 18.3, "lowest_plasma_frequency_eV": 4.48, "highest_plasma_frequency_eV": 4.57, "resistivity_times_mean_free_path_along_best_axis_1e-16_ohm_m2": 18.2, "resistivity_times_mean_free_path_along_worst_axis_1e-16_ohm_m2": 18.7}, "ground_state": {"method": "r²SCAN", "program": "dft", "energy_above_hull_meV_per_atom": 34, "magnetic_order": "none"}, "notes_on_the_results": {"notes": ["The plasma frequency is 4.57 eV along b, 4.50 along a and 4.48 along c, with a root mean square of 4.52. On their own k-mesh, these sums have 0.37 states per eV and atom at the Fermi level.", "The resistivity times λ is 18.2 × 10⁻¹⁶ Ω m² along b, 18.2 along c and 18.7 along a, with a harmonic mean of 18.3."]}, "run_times": {"this_property": ["r²SCAN single point with band energies (8 atoms, 288 k-points, bands at 78 k-points): 16 s on 4 vCPUs (AMD EPYC).", "r²SCAN single point with band energies, 4 runs (8 atoms, 288 k-points): from 8 s (bands at 188 k-points) to 11 s (bands at 537 k-points) on 16 vCPUs (AMD EPYC), summing to 38 s.", "BoltzTraP2, band interpolation and Boltzmann transport, 3 runs (8 atoms, 6 bands): from 6 s (78 irreducible k-points) to 11 s (188 irreducible k-points) on 4 vCPUs (AMD EPYC), summing to 26 s.", "Together these used 13 vCPU-minutes."]}}